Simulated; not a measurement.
{"formula": "Rb4CuCo2O7", "space_group": "P-1", "property": "relaxed structure and formation energy", "method": {"name": "r²SCAN+U (U = 2.3 eV on Co)", "program": "dft", "known_error": "On oxides and halides with a U in our tests, it missed measured formation enthalpies by 0.03 eV per atom and volumes by 1% on average. Its competing phases and elements may have used any of our builds. Put on one zero, their energies agreed within 0.13 meV per atom in nine of ten, but about one magnetic run in fifty ended in another state."}, "notes": ["DFT took every step of the relaxation. No distortion of lower symmetry was looked for, except any that an order of spins or orbitals brings, so the crystal may be unstable against one.", "The hull is built from a list of measured and predicted phases of these elements, in the same method. Most of those were relaxed by a learned potential and then loosely by DFT, which in a few left the potential's cell as it was.", "The energies of the metals with a U, and of O₂, F₂ and Cl₂, each have a shift that is fitted to measured formation enthalpies.", "A label such as Rb1 counts that element's sites, in the structure's order.", "The formation energy is relative to bcc Rb, fcc Cu, Co's fitted energy and O₂'s fitted energy.", "Our list of phases has no other structure of this formula, so none was compared.", "r²SCAN binds monovalent Cu in oxides too weakly against divalent Cu and the metal, by about 0.1 eV for each Cu atom in our test against measurement. So it makes Cu₂O unstable against CuO and Cu, though the real one is stable.", "Its gap is called direct or indirect in the zone of the magnetic cell, which is twice as large as the crystal's primitive cell and folds its bands.", "r²SCAN+U can choose the wrong magnetic order, or give one to a crystal that really has none."], "caution": "Some of these results are doubtful; see the notes after them.", "values": {"formation_energy_eV_per_atom": -1.278, "energy_above_hull_meV_per_atom": 66, "band_gap_eV": 1.2, "gap_is_direct": false, "least_direct_gap_eV": 1.21, "density_g_per_cm3": 3.86, "volume_Å3_per_atom": 19.5, "magnetic_order": "antiferromagnetic", "kind_of_order_is_decided_in_this_method": false, "net_moment_μB_per_formula_unit": 0.0, "dimensions_of_bonding": 3, "is_polar": false, "nearest_neighbours_Å": {"Co–O": 1.74, "Cu–O": 1.96, "Rb–O": 2.8}, "neighbours": {"Rb1": "8 O at 2.84 to 3.58 Å and 3 Co (1 at 3.38, 1 at 3.45 and 1 at 3.52 Å)", "Rb2": "6 O at 2.80 to 3.04 Å", "Cu": "4 O (2 at 1.96 and 2 at 1.97 Å) [CuO₄ square]", "Co": "4 O (1 at 1.74 and 3 at 1.81 Å) [CoO₄ tetrahedron, angles 97 to 115°]", "O1": "2 Co at 1.81 Å (180° apart) and 4 Rb (2 at 3.04 and 2 at 3.10 Å)", "O2": "1 Co at 1.81 Å, 1 Cu at 1.97 Å (Co–O–Cu 88°) and 3 Rb (1 at 2.82, 1 at 2.99 and 1 at 3.35 Å)", "O3": "1 Co at 1.74 Å and 5 Rb (4 at 2.82 to 3.00 and 1 at 3.58 Å)", "O4": "1 Co at 1.81 Å, 1 Cu at 1.96 Å (Co–O–Cu 88°) and 4 Rb at 2.80 to 3.16 Å"}, "shortest_distances_of_other_pairs_Å": {"Cu–Co": 2.62, "Rb–Cu": 3.56, "Co–Co": 3.62, "Rb–Rb": 3.68}, "lowest_mixture_of_other_formulas": [{"formula": "Rb2CoO3", "space_group": "Cmce", "share_of_atoms": 0.429, "formation_energy_eV_per_atom": -1.4, "structure_is_from": "Alexandria"}, {"formula": "RbCoO2", "space_group": "I-42d", "share_of_atoms": 0.286, "formation_energy_eV_per_atom": -1.393, "structure_is_by_analogy": true}, {"formula": "RbCuO2", "space_group": "Cmcm", "share_of_atoms": 0.286, "formation_energy_eV_per_atom": -1.213, "structure_is_from": "the Materials Project"}], "energy_above_that_mixture_meV_per_atom": 66, "lower_form_from_a_second_start": {"space_group": "P-1", "cell": {"a": 7.797, "b": 7.352, "c": 10.191, "alpha": 98.08, "beta": 92.88, "gamma": 106.62}, "sites": [["Rb", "2i", 0.1564, 0.5994, 0.88], ["Rb", "2i", 0.2351, 0.3105, 0.4534], ["Rb", "2i", 0.2487, 0.1773, 0.0467], ["Rb", "2i", 0.3443, 0.8972, 0.6201], ["Cu", "2i", 0.2509, 0.7481, 0.2507], ["Co", "2i", 0.0309, 0.0908, 0.7477], ["Co", "2i", 0.4827, 0.4067, 0.7505], ["O", "2i", 0.0219, 0.8569, 0.7645], ["O", "2i", 0.0999, 0.791, 0.1266], ["O", "2i", 0.1493, 0.8735, 0.3743], ["O", "2i", 0.2567, 0.257, 0.7499], ["O", "2i", 0.3549, 0.6152, 0.1221], ["O", "2i", 0.4057, 0.7011, 0.38], ["O", "2i", 0.4855, 0.6406, 0.7377]]}}, "structure": {"cell": {"a": 6.344, "b": 7.241, "c": 7.241, "alpha": 115.38, "beta": 98.6, "gamma": 106.77}, "sites": [["Rb", "2i", 0.194, 0.4242, 0.7773], ["Rb", "2i", 0.453, 0.9427, 0.7203], ["Cu", "1a", 0, 0, 0], ["Co", "2i", 0.2677, 0.4197, 0.2667], ["O", "1h", 0.5, 0.5, 0.5], ["O", "2i", 0.012, 0.752, 0.7483], ["O", "2i", 0.2789, 0.6571, 0.2545], ["O", "2i", 0.2961, 0.2105, 0.0301]], "relaxed_in": "r²SCAN+U (U = 2.3 eV on Co)", "before_relaxation": {"source": "a calculated one from the Open Quantum Materials Database", "space_group": "P-1", "cell": {"a": 6.342, "b": 6.979, "c": 7.103, "alpha": 114, "beta": 98.37, "gamma": 106.1}, "sites": [["Rb", "2i", 0.1928, 0.4166, 0.7686], ["Rb", "2i", 0.4456, 0.9382, 0.7128], ["Cu", "1a", 0, 0, 0], ["Co", "2i", 0.2647, 0.418, 0.2648], ["O", "1h", 0.5, 0.5, 0.5], ["O", "2i", 0.0061, 0.755, 0.7368], ["O", "2i", 0.2665, 0.6593, 0.2446], ["O", "2i", 0.2994, 0.2071, 0.0289]]}}, "notes_on_the_results": {"notes": ["A second start reached a lower form with another magnetic state, so the kind of order isn't decided.", "Through its 4 O, Cu shares edges with 2 Co. Through its 4 O, Co shares an edge with 1 Cu, and a corner with 1 Co (Co–O–Co 180°). That count leaves out Rb.", "Started from a learned potential's guess instead, DFT relaxes the crystal into another form, with space group P-1 and 19.70 Å³ per atom, which is 15 meV per atom lower, and which the energy above the hull doesn't count. That form is ferrimagnetic, with moments of up to 2.88 μB within atomic spheres.", "Neighbours in that form: Rb1 and Rb4 have 6 O at 2.78 to 3.06 Å. Rb2 and Rb3 have 8 O at 2.80 to 3.66 Å and 3 Co at 3.30 to 3.54 Å [more O from 4.26 Å]. Cu has 4 O (1 at 1.80, 1 at 1.81 and 2 at 1.88 Å) [CuO₄ square]. Co1 has 4 O at 1.73 to 1.94 Å [CoO₄, with angles of 80 to 118°]. Co2 has 4 O at 1.74 to 1.83 Å [CoO₄ tetrahedron, angles 90 to 116°]. O1 and O7 have 1 Co at 1.73 to 1.74 Å and 5 Rb (4 at 2.78 to 2.97 and 1 at 3.49 to 3.58 Å). O2 and O6 have 1 Cu at 1.81 to 1.88 Å, 1 Co at 1.83 to 1.94 Å (Cu–O–Co 91 to 96°) and 4 Rb at 2.80 to 3.25 Å. O3 and O5 have 1 Cu at 1.80 to 1.88 Å, 1 Co at 1.82 to 1.93 Å (Cu–O–Co 91 to 96°) and 3 Rb (2 at 2.82 to 3.07 and 1 at 3.57 to 3.66 Å). O4 has 2 Co at 1.79 and 1.83 Å (176° apart) and 4 Rb at 3.00 to 3.16 Å. The shortest Cu–Co distance is 2.64 Å, Rb–Cu 3.52 Å, Co–Co 3.62 Å and Rb–Rb 3.69 Å.", "The other values and the later notes are of the crystal, and not of that form.", "Occupations of the d shells' natural orbitals, out of 1 for each spin, with U = 2.3 eV on Co: Co, majority 1.00 × 2, 0.99 × 2, 0.98 and minority 0.47, 0.44, 0.43, 0.36, 0.28.", "The crystal has moments on Cu, which has no U, and in our tests on such compounds the gap in r²SCAN+U was typically a third of HSE06's."]}, "run_times": {"relaxation_and_ground_state": ["The learned potential PET-OMat, first guess at the structure, which DFT may not use (14 atoms): 9 s on 4 vCPUs (AMD EPYC).", "r²SCAN+U single point, 3 runs (14 atoms): from 13 s (48 k-points, light settings) to 42 s (36 k-points, spin-polarised) on 4 vCPUs, summing to 71 s.", "r²SCAN+U single point, 63 runs (spin-polarised): from 7 s (28 atoms, 24 k-points, light settings) to 2.3 min (28 atoms, 80 k-points) on 16 vCPUs, summing to 32 min.", "r²SCAN+U relaxation, 9 runs (spin-polarised): from 18 s (14 atoms, 80 k-points, 4 steps) to 3.2 min (28 atoms, 40 k-points, 11 steps) on 16 vCPUs (Intel Xeon), summing to 12 min.", "r²SCAN+U search for the lowest filling of the orbitals (28 atoms, 6 k-points, spin-polarised, light settings): 85 s on 4 vCPUs (AMD EPYC).", "r²SCAN+U single point with band energies, 2 runs (28 atoms, 90 k-points, spin-polarised): 66 s (bands at 30 k-points) and 1.9 min (bands at 90 k-points) on 16 vCPUs (Intel Xeon).", "Together these used 13 vCPU-hours."]}}